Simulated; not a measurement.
{"formula": "PaS3", "space_group": "P2_1/m", "property": "band gap under pressure", "method": {"name": "r²SCAN+rVV10, from cells of slightly less and more volume with the shape and atoms relaxed, at 0 K", "program": "dft", "known_error": "In our tests of r²SCAN on nine mostly stiff crystals without moments, the gap's dE/d ln V was on average 1.0 eV from the measured one and its dE/dP 7 meV per GPa, though a soft crystal's error per GPa can be many times that."}, "notes": ["Its molecules, chains or layers are only weakly bound to one another, so the modulus, and any slope per GPa, is rough.", "The slopes leave out spin–orbit coupling, which can change them.", "The remaining notes are on the crystal's structure and ground state.", "Few compounds of Pa have been made, so a missing competing phase is likelier than usual.", "The gap in r²SCAN+rVV10 is typically 20 to 30% too narrow, by our tests."], "caution": "Some of these results are doubtful; see the notes after them.", "structure": {"cell": {"a": 9.519, "b": 3.891, "c": 10.166, "beta": 104.17}, "sites": [["Pa", "2e", 0.0596, 0.25, 0.3197], ["Pa", "2e", 0.3699, 0.25, 0.8159], ["S", "2e", 0.113, 0.25, 0.6054], ["S", "2e", 0.4291, 0.25, 0.1025], ["S", "2e", 0.5973, 0.25, 0.3771], ["S", "2e", 0.7258, 0.25, 0.5806], ["S", "2e", 0.7975, 0.25, 0.1242], ["S", "2e", 0.9011, 0.25, 0.839]], "relaxed_in": "r²SCAN+rVV10", "starting_structure": "a guess, made by putting other elements into another crystal's structure, and relaxing or resizing it with learned potentials"}, "values": {"gap_slope_with_pressure_meV_per_GPa": -24.3, "gap_slope_with_log_volume_eV": 0.74, "least_direct_gap_slope_with_log_volume_eV": 0.85, "hydrostatic_bulk_modulus_GPa": 30.5}, "ground_state": {"method": "r²SCAN+rVV10", "program": "dft", "energy_above_hull_meV_per_atom": 0, "band_gap_eV": 1.14, "band_gap_with_spin_orbit_eV": 1.05, "magnetic_order": "none"}, "notes_on_the_results": {"notes": ["With 2% less and more volume (steps of 0.02 in ln V), and the shape and atoms relaxed, the pressure changes by +0.67 and −0.55 GPa, which is a bulk modulus of 30.5 GPa. Each 1% of volume changes a by 0.49%, b by 0.07% and c by 0.61%, and the angles too.", "The r²SCAN+rVV10 gap changes by −15 meV when squeezed and by +15 meV when stretched, so dE/d ln V is 0.74 eV and dE/dP is −24.3 meV per GPa.", "The least direct gap changes by −17 meV when squeezed and by +17 meV when stretched, so its dE/d ln V is 0.85 eV and its dE/dP is −27.9 meV per GPa.", "A slope of under 1 eV in the volume is within the method's error, so even its sign is unsure."]}, "run_times": {"this_property": ["r²SCAN+rVV10 relaxation in a fixed cell, 9 runs (16 atoms, 100 k-points): from 15 s (1 step) to 43 s (6 steps) on 16 vCPUs, summing to 4.5 min.", "r²SCAN+rVV10 single point with band energies, 3 runs (16 atoms, 24 k-points, bands at 37 k-points): 10 to 12 s each on 16 vCPUs (Intel Xeon), summing to 32 s.", "Together these used 81 vCPU-minutes."]}}